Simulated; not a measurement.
{"formula": "Sr6Mn5O15", "space_group": "R32", "property": "band gap", "method": {"name": "HSE06, without phonons or spin–orbit coupling", "program": "dft", "known_error": "In our tests on 44 magnetic insulators of 3d metals, HSE06 missed the measured gap, mostly an edge of absorption, by 0.7 eV on average, and was usually too wide."}, "notes": ["Whether the gap is direct is judged in the zone of the magnetic cell, which is twice as large as the crystal's primitive cell and folds its bands.", "Excitations within a partly filled d shell can absorb light far below this gap.", "The remaining notes are on the crystal's structure and ground state.", "r²SCAN+U can choose the wrong magnetic order, or give one to a crystal that really has none."], "structure": {"cell": {"a": 9.561, "c": 12.683}, "sites": [["Sr", "9d", 0.3546, 0, 0], ["Sr", "9e", 0.6679, 0, 0.5], ["Mn", "3a", 0, 0, 0], ["Mn", "6c", 0, 0, 0.2057], ["Mn", "6c", 0, 0, 0.4037], ["O", "9e", 0.1523, 0, 0.5], ["O", "18f", 0.0116, 0.1635, 0.1246], ["O", "18f", 0.0095, 0.8484, 0.6868]], "relaxed_in": "r²SCAN+U (U = 1.7 eV on Mn)", "starting_structure": "a guess, made by putting other elements into another crystal's structure, and relaxing or resizing it with learned potentials"}, "values": {"band_gap_eV": 2.61, "gap_type": "indirect, but nearly direct", "least_direct_gap_eV": 2.62, "sizes_of_the_largest_moments_within_atomic_spheres_μB": {"Mn": 4.16}}, "ground_state": {"method": "r²SCAN+U", "program": "dft", "energy_above_hull_meV_per_atom": 17, "band_gap_eV": 1.59, "magnetic_order": "antiferromagnetic"}, "run_times": {"this_property": ["HSE06 single point with band energies (52 atoms, 16 k-points, bands at 3 k-points, spin-polarised): 3.1 min on 32 vCPUs (AMD EPYC)."]}}